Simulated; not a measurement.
{"property": "core-level binding energies and their shifts (XPS)", "surface": "bare Mo(110)", "species": "Hf(NMe2)4 (tetrakis(dimethylamido)hafnium), adsorbed whole. Its Hf is bonded to 1 Mo of the surface; 3 of its N are each bonded to 1 Mo of the surface.", "structure_from": "r²SCAN+rVV10 in our DFT code relaxed it, after a search with a learned potential. It's the lowest structure found in which the adsorbate stays whole, and its reactions, which may lead lower, weren't searched for. In that functional it lies at -3.71 eV from the clean slab and the free adsorbate.", "series": ["Core levels after adsorption of compounds of Hf on bare Mo(110), changing the ligands", "Core levels after adsorption of the compounds M(NMe2)4 on bare Mo(110), changing the central atom M", "Core levels after adsorption of Hf(NMe2)4 on the close-packed faces of bare metals, changing the metal", "Core levels after adsorption of Hf(NMe2)4 on the metals, nitrides and oxides that meet in selective deposition, changing the surface"], "slab": "The slab was cut from the bulk crystal, with 4 atomic layers. The lowest 2 are held at the bulk's places. Here its cell has 64 Mo, Hf, 8 C, 4 N and 24 H in all, on 1.12 nm², which makes 0.89 of the added species per nm².", "definition": "A binding energy is the energy that takes one electron out of that atom's core shell, with the other electrons relaxed and the nuclei held, as in the main line of an X-ray photoelectron spectrum (XPS). It counts from the Fermi level. For a shift from a gas, the clean face's work function is added. A shift is this line less the other, so that a positive one is a higher binding energy. Its initial-state part is the change in the depth of the shell's Kohn–Sham level without a hole, and its final-state part is the rest, which is negative where the hole is better screened. Satellites, multiplets and vibrations are left out.", "method": "Plane-wave PAW DFT in VASP 6.6.1, in r²SCAN, RPBE and PBEsol, all on that one structure, with a cutoff of 450 eV, real-space projectors, Gaussian smearing of 0.15 eV, a Γ-centred 3×3 mesh, and the Coulomb kernel cut off across the vacuum. The PAW files are Mo_sv, Hf_sv_GW, C, N_GW and H. Each energy is the difference of two self-consistent total energies, with and without the hole (ΔSCF). The hole is spherical and has no spin, and the rest of the core is frozen. The runs have no spin. The electron goes to the Fermi level. Our own classical correction, for a charge and its mirror image with the calculated dipole, takes out the repulsion of the hole's periodic images. Charges are Bader's, from critic2, and count the hole's own. They're only a rough guide to a shift, since a hole makes its atom's basin swell, and the border between two atoms of one element moves easily. So a species' gain of Bader electrons overstates what the hole draws from the slab, most of all where its atom is bonded to the surface. A bond here is a distance within about 0.4 Å of the sum of two covalent radii.", "scale": "The calculation gives only differences, so each functional is made to match one measured line of each element, which no shift depends on: Hf 4f7/2 at 14.2 eV from the Fermi level in hafnium (as given by the X-Ray Data Booklet); N 1s at 405.52 eV in NH3 gas (as given by Jana and Herbert, 2023); C 1s at 290.84 eV in CH4 gas (as given by Wang and Chong, 2025); Mo 3d5/2 at 227.9 eV from the Fermi level in molybdenum (as given by the X-Ray Data Booklet).", "known_errors": "Our lab check was on faces of metals, clean and with atoms or small molecules. r²SCAN missed 19 measured shifts of the substrate's own top atoms by 0.07 eV on average, or 20% of their mean size (RPBE by 0.06 eV and PBEsol by 0.06 eV), and by 0.1 at most, and had the right sign in 15 of the 15 of 0.2 eV or more. It missed 34 binding energies by 0.20 eV on average, or 0.05% (RPBE by 0.26 eV and PBEsol by 0.27 eV), and by 0.7 at most. In a change of those from one species or surface to another it missed by 0.29 eV, or 23% of the changes' mean size. That met our own marks. It had no case like this one, with such a species on this sort of substrate, so these values' errors may be larger. A transition metal's own line in a compound is less sure: r²SCAN missed 6 measured shifts of Ti, Cr, Fe and Co between gases by 0.45 eV on average, or 18% (HSE06 by 0.30 eV). The scale of Hf is set in a metallic crystal, and carries over to other materials less well. On such scales r²SCAN's binding energies of gases were off from measurements by -0.1 to +0.1 eV for Sn, -1.2 to -0.3 eV for Ti, -1.1 to -0.3 eV for Cr, +0.3 to +0.4 eV for Fe and +0.2 to +0.9 eV for Co (at most 0.3%), and no other element was tested. A distance between such a line and another element's has that error too, and shifts between like compounds should be surer. On the molecules by which we chose the PAW files, r²SCAN's shifts differed on average from those of all-electron PySCF, whose whole core relaxes, by 0.04 eV for Hf (2%; 3 molecules; 0.25 eV in the final-state part alone), 0.04 eV for N (1%; 8 molecules; 0.02 eV in the final-state part alone), 0.05 eV for C (1%; 10 molecules; 0.03 eV in the final-state part alone) and 0.17 eV for Mo (3%; 4 molecules; 0.04 eV in the final-state part alone). In tests on Al, Cu or Ru, a line moved by 0.02 eV on average and 0.07 at most with the holes twice as far apart, at the same coverage (6 holes, in PBEsol); by 0.01 eV on average and 0.02 at most with a finer k-mesh (6 holes, in PBEsol); by 0.04 eV on average and 0.14 at most with a cutoff of 600 eV and exact projectors (6 holes, in r²SCAN). At the top of a tall species the holes' distance moved one by 0.11 eV. No thicker slab of a metal was tested. No shift of a surface species from a free molecule was checked against measurements, and such a one also has the error of the face's vacuum level. The lines are for this coverage, and include the field of the species in the other cells. In three PBEsol tests outside metals, a quarter of the coverage moved a line by 0.14 to 0.37 eV, or 14 to 27% of the species' change to the vacuum level. A line also depends on its structure: bonds 0.02 Å shorter moved one molecule's Hf 4f by 0.22 eV.", "substrate": {"about": "Its own lines are of a hole in a supercell of 64 atoms of the bulk crystal, at the slab's calculated lattice. The scales' crystals have lattices of their own, so even a pure metal's line can differ a little from the one that sets its scale.", "binding_energy_eV": {"Mo 3d5/2": {"r²SCAN": 227.9, "RPBE": 227.9, "PBEsol": 227.9}}, "clean_face's_work_function_eV": {"r²SCAN": 4.63, "RPBE": 4.45, "PBEsol": 4.74}, "work_function_with_the_species_in_r²SCAN_eV": 3.0}, "lines": [{"line": "Hf 4f7/2", "atom": "Hf1", "which_is": "Hf in Hf(NMe2)4, bonded to 4 N, and to Mo of the surface", "atoms_like_it_with_itself": 1, "bond_lengths_ang": {"N": [2.07, 2.15, 2.15, 2.18], "surface Mo": [2.95]}, "height_over_the_clean_face's_outermost_heavy_atom_ang": 2.7, "binding_energy_eV": {"r²SCAN": 15.11, "RPBE": 15.01, "PBEsol": 14.9}, "shifts": [{"from": "free Hf(NMe2)4's Hf bonded to 4 N", "eV": {"r²SCAN": -0.45, "RPBE": -0.55, "PBEsol": -0.28}, "initial-state_part_in_r²SCAN_eV": 2.05, "final-state_part_in_r²SCAN_eV": -2.5}], "in_r²SCAN": {"bader_charge_without_and_with_the_hole_e": [2.12, 1.81], "species'_gain_of_bader_electrons_with_the_hole": 1.08, "correction_for_the_hole's_images_already_included_eV": 0.0}}, {"line": "N 1s", "atom": "N2", "which_is": "N in Hf(NMe2)4, bonded to 2 C and Hf, and to Mo of the surface", "atoms_like_it_with_itself": 3, "bond_lengths_ang": {"C": [1.46, 1.47], "Hf": [2.15], "surface Mo": [2.32]}, "height_over_the_clean_face's_outermost_heavy_atom_ang": 2.5, "binding_energy_eV": {"r²SCAN": 398.73, "RPBE": 398.73, "PBEsol": 398.86}, "shifts": [{"from": "free Hf(NMe2)4's N bonded to 2 C and Hf", "eV": {"r²SCAN": 0.4, "RPBE": 0.27, "PBEsol": 0.47}, "initial-state_part_in_r²SCAN_eV": 2.57, "final-state_part_in_r²SCAN_eV": -2.17}], "in_r²SCAN": {"bader_charge_without_and_with_the_hole_e": [-1.28, -1.22], "species'_gain_of_bader_electrons_with_the_hole": 0.6, "range_of_the_like_atoms'_initial-state_shifts_from_this_one_eV": [0.0, 0.19], "correction_for_the_hole's_images_already_included_eV": -0.01}}, {"line": "C 1s", "atom": "C3", "which_is": "C in Hf(NMe2)4, bonded to 3 H and N", "atoms_like_it_with_itself": 8, "bond_lengths_ang": {"H": [1.1, 1.1, 1.1], "N": [1.45]}, "height_over_the_clean_face's_outermost_heavy_atom_ang": 5.4, "doubt": "With a hole in every cell the work function is under 2 eV, so the species probably draws too many electrons. In one such test, putting the holes twice as far apart cut those by 30%, and the line by 0.11 eV. The hole draws much of an electron from the slab, although it lies over 4 Å above the surface. That state may be weak in a spectrum, whose main line would then lie higher.", "binding_energy_eV": {"r²SCAN": 286.59, "RPBE": 286.46, "PBEsol": 286.43}, "shifts": [{"from": "free Hf(NMe2)4's C bonded to 3 H and N (the mean of 8 such atoms, at 290.92 eV in r²SCAN, which lie from 290.85 to 290.98)", "eV": {"r²SCAN": 0.31, "RPBE": 0.06, "PBEsol": 0.28}, "initial-state_part_in_r²SCAN_eV": 1.83, "final-state_part_in_r²SCAN_eV": -1.52}], "in_r²SCAN": {"bader_charge_without_and_with_the_hole_e": [0.36, -0.77], "species'_gain_of_bader_electrons_with_the_hole": 0.76, "range_of_the_like_atoms'_initial-state_shifts_from_this_one_eV": [-0.28, 0.23], "correction_for_the_hole's_images_already_included_eV": -0.1}}, {"line": "N 1s", "atom": "N4", "which_is": "N in Hf(NMe2)4, bonded to 2 C and Hf", "atoms_like_it_with_itself": 1, "bond_lengths_ang": {"C": [1.44, 1.45], "Hf": [2.07]}, "height_over_the_clean_face's_outermost_heavy_atom_ang": 4.7, "doubt": "With a hole in every cell the work function is under 2 eV, so the species probably draws too many electrons. In one such test, putting the holes twice as far apart cut those by 30%, and the line by 0.11 eV. The hole draws much of an electron from the slab, although it lies over 4 Å above the surface. That state may be weak in a spectrum, whose main line would then lie higher.", "binding_energy_eV": {"r²SCAN": 398.33, "RPBE": 398.29, "PBEsol": 398.43}, "shifts": [{"from": "free Hf(NMe2)4's N bonded to 2 C and Hf", "eV": {"r²SCAN": 0.0, "RPBE": -0.16, "PBEsol": 0.04}, "initial-state_part_in_r²SCAN_eV": 1.61, "final-state_part_in_r²SCAN_eV": -1.61}], "in_r²SCAN": {"bader_charge_without_and_with_the_hole_e": [-1.28, -1.19], "species'_gain_of_bader_electrons_with_the_hole": 0.73, "correction_for_the_hole's_images_already_included_eV": -0.14}}, {"line": "Mo 3d5/2", "atom": "Mo5", "which_is": "surface Mo bonded to 10 Mo, and to N and Hf of the species", "atoms_like_it_with_itself": 1, "bond_lengths_ang": {"Mo": "2.72 to 3.18", "species N": [2.3], "species Hf": [2.95]}, "height_over_the_clean_face's_outermost_heavy_atom_ang": 0.1, "binding_energy_eV": {"r²SCAN": 227.71, "RPBE": 227.7, "PBEsol": 227.7}, "shifts": [{"from": "the substrate's own line", "eV": {"r²SCAN": -0.18, "RPBE": -0.2, "PBEsol": -0.19}, "initial-state_part_in_r²SCAN_eV": -0.09, "final-state_part_in_r²SCAN_eV": -0.09}], "in_r²SCAN": {"bader_charge_without_and_with_the_hole_e": [0.07, -0.38], "correction_for_the_hole's_images_already_included_eV": 0.0}}, {"line": "Mo 3d5/2", "atom": "Mo6", "which_is": "surface Mo bonded to 10 Mo, and to N of the species", "atoms_like_it_with_itself": 2, "bond_lengths_ang": {"Mo": "2.72 to 3.22", "species N": [2.32]}, "height_over_the_clean_face's_outermost_heavy_atom_ang": 0.2, "binding_energy_eV": {"r²SCAN": 227.82, "RPBE": 227.8, "PBEsol": 227.81}, "shifts": [{"from": "the substrate's own line", "eV": {"r²SCAN": -0.08, "RPBE": -0.1, "PBEsol": -0.09}, "initial-state_part_in_r²SCAN_eV": 0.03, "final-state_part_in_r²SCAN_eV": -0.11}], "in_r²SCAN": {"bader_charge_without_and_with_the_hole_e": [0.14, -0.32], "correction_for_the_hole's_images_already_included_eV": 0.0}}], "agreement_of_the_functionals": {"shifts_whose_sign_they_agree_on": 3, "shifts_whose_sign_they_disagree_on": 0, "other_shifts_within_0.1_eV_of_zero_in_one_or_more": 3, "their_mean_span": "0.16 eV, or 67% of the shifts' mean size"}, "clean_face's_top_atoms'_binding_energies_in_r²SCAN_eV": ["Mo bonded to 10 Mo, 0.0 Å deep: 227.71", "Mo bonded to 14 Mo, 2.1 Å deep: 228.03"], "structure": {"about": "In Å, with z along the outward normal. The atoms with lines are numbered, and the rest of the species and the slab's nearest atoms follow.", "cell_ang": [[10.891, 0.0, 0.0], [-3.63, 10.268, 0.0], [0.0, 0.0, 23.0]], "atoms": ["Hf1 0.00 0.00 0.00", "N2 1.91 0.96 -0.22", "C3 0.83 -0.60 2.69", "N4 -0.23 0.16 2.05", "Mo5 -1.23 0.87 -2.54", "Mo6 1.49 0.92 -2.50", "C 3.11 0.26 0.25", "C 1.97 2.30 0.38", "H 4.03 0.70 -0.20", "H 3.23 0.35 1.33", "H 3.11 -0.80 -0.03", "H 1.94 2.24 1.48", "H 1.14 2.93 0.04", "H 2.90 2.82 0.08", "C -3.07 0.73 0.06", "N -1.76 1.24 -0.33", "C -1.72 2.65 0.06", "H -3.88 1.30 -0.46", "H -3.18 -0.32 -0.17", "H -3.28 0.89 1.13", "H -0.77 3.12 -0.16", "H -1.95 2.79 1.13", "H -2.53 3.22 -0.47", "C 0.80 -3.02 0.24", "N -0.26 -2.12 -0.22", "C -1.50 -2.63 0.38", "H 0.76 -3.18 1.32", "H 1.79 -2.66 -0.04", "H 0.69 -4.03 -0.22", "H -2.37 -2.06 0.05", "H -1.68 -3.68 0.08", "H -1.45 -2.59 1.48", "C -1.07 0.76 3.05", "H 1.50 -1.07 1.96", "H 1.46 0.03 3.34", "H 0.44 -1.41 3.32", "H -1.87 1.34 2.59", "H -1.54 0.00 3.70", "H -0.51 1.43 3.71", "Mo -2.17 3.48 -2.68", "Mo -4.00 0.88 -2.68", "Mo -0.37 -1.71 -2.50", "Mo -3.05 6.00 -2.69", "Mo 4.22 0.88 -2.69", "Mo 0.59 3.48 -2.71", "Mo 2.37 -1.67 -2.72", "Mo -2.14 -0.41 -4.80", "Mo -0.32 2.16 -4.80", "Mo 2.39 2.16 -4.81", "Mo 0.55 -0.38 -4.81", "Mo 3.31 3.46 -2.69", "Mo -3.08 -1.71 -2.71", "Mo 5.11 6.00 -2.69", "Mo -3.04 2.15 -4.80", "Mo 3.27 -0.39 -4.80", "Mo 6.00 3.46 -2.68", "Mo -0.32 6.03 -2.69", "Mo -5.79 -1.71 -2.69"]}, "run_times": ["the ground state of a slab in VASP, in PBEsol and then RPBE and then r²SCAN (101 atoms): 5,276 s on 16 vCPUs (AMD EPYC).", "a core hole of a slab in VASP, in PBEsol and then RPBE and then r²SCAN, 6 runs (101 atoms): 3,038 to 6,405 s each on 16 vCPUs (AMD EPYC)."]}